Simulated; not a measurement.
{"formula": "Eu2Mg3H10", "space_group": "C2/m", "property": "effective masses", "method": {"name": "r²SCAN without spin–orbit coupling or phonons, as the bare bands' conductivity masses, averaged over each edge's carriers at 300 K", "program": "The DFT code and BoltzTraP2 26.3.1", "known_error": "We have no test on magnets or on bands as narrow as its holes', whose masses depend strongly on the functional, and whose real carriers often hop as small polarons."}, "notes": ["A carrier's mass is the harmonic mean over directions.", "The distance to the next band is the least at one k-point, among the states within 0.1 eV of the edge.", "A density-of-states mass is that of one band with both spins which would hold as many carriers.", "Spin–orbit coupling on its heavy atoms can change the masses markedly.", "The moments are held in their order, which a real crystal may have lost at 300 K. Another order, even of nearly the same energy, can halve or double a heavy mass.", "r²SCAN puts europium's filled 4f states too high, so the holes here may be theirs where a real crystal's aren't.", "Coordinates of k are in the reciprocal axes of the conventional cell.", "The remaining notes are on the crystal's structure and ground state.", "The measured crystal that matches it was made under high pressure, and may be only metastable at normal pressure.", "r²SCAN can make the volume of a compound of divalent Eu 5% too small.", "r²SCAN puts europium's filled 4f states too high, so the real gap may be much wider than r²SCAN's.", "r²SCAN can choose the wrong magnetic order, or give one to a crystal that really has none."], "caution": "Some of these results are doubtful; see the notes after them.", "values": {"electron_mass_mₑ": 0.69, "electron_masses_by_direction_mₑ": {"along b": 0.52, "at 10° from the normal to the bc plane": 0.67, "at 10° from c": 1.1}, "electron_density_of_states_mass_mₑ": 0.44, "effective_density_of_conduction_states_at_300_K_per_cm3": 7.4e+18, "conduction_bottom_at": "zone-boundary point k = (0, 0, 0.5)", "distance_to_the_next_conduction_band_of_its_spin_eV": 0.63, "distance_to_the_conduction_bottom_of_the_other_spin_eV": 0.45, "hole_mass_mₑ": 7.7, "hole_masses_by_direction_mₑ": {"along b": 5.9, "at 4° from c": 6.2, "at 4° from the normal to the bc plane": 16}, "hole_density_of_states_mass_mₑ": 4.2, "effective_density_of_valence_states_at_300_K_per_cm3": 2.2e+20, "valence_top_at": "zone-boundary point k = (0, 0, 0.5)", "distance_to_the_next_valence_band_of_its_spin_eV": 0.0, "distance_to_the_valence_top_of_the_other_spin_eV": 2.49}, "structure": {"cell": {"a": 17.378, "b": 5.62, "c": 7.246, "beta": 110.93}, "sites": [["Eu", "4i", 0.1165, 0, 0.722], ["Eu", "4i", 0.2231, 0, 0.3186], ["Mg", "4g", 0, 0.2415, 0], ["Mg", "4i", 0.3245, 0, 0.9755], ["Mg", "4i", 0.4248, 0, 0.5524], ["H", "4e", 0.25, 0.25, 0], ["H", "4h", 0, 0.2642, 0.5], ["H", "4i", 0.0118, 0, 0.1919], ["H", "4i", 0.2598, 0, 0.7019], ["H", "4i", 0.3638, 0, 0.2579], ["H", "4i", 0.4808, 0, 0.823], ["H", "8j", 0.1151, 0.2244, 0.0337], ["H", "8j", 0.1542, 0.2526, 0.4817]], "relaxed_in": "r²SCAN", "starting_structure": "a calculated one from the Materials Project"}, "ground_state": {"method": "r²SCAN", "program": "dft", "energy_above_hull_meV_per_atom": 14, "magnetic_order": "ferromagnetic"}, "notes_on_the_results": {"notes": ["The gap of these bands, 0.63 eV, is well under HSE06's, 2.18, so their edges may be other states than the real ones, or have other shapes."]}, "run_times": {"this_property": ["r²SCAN single point with band energies, 5 runs (30 atoms, 128 k-points, spin-polarised): from 26 s (bands at 50 k-points) to 76 s (bands at 320 k-points) on 16 vCPUs (AMD EPYC), summing to 4.5 min.", "BoltzTraP2, band interpolation and Boltzmann transport (30 atoms, 31 bands, 567 irreducible k-points): 10 s on 4 vCPUs (AMD EPYC).", "Together these used 72 vCPU-minutes."]}}